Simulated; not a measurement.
{"formula": "Al2Se2BrCl", "space_group": "Cm", "property": "orbital make-up of the electronic states", "method": {"name": "r²SCAN+rVV10, with Löwdin's projections of the states", "program": "our DFT code", "known_error": "In our tests on 61 crystals, our DFT code and VASP agreed within 0.05 eV on a centre and 1 point on a share nine times in ten, but another choice of orbitals often changes a share by 10 to 60% of itself, and typically moves a centre by 0.1 eV, or by 0.3 for an early metal's d and 0.7 for a metal's p."}, "notes": ["Our DFT code projects the states on free atoms' orbitals, made orthogonal by Löwdin's method, and our own script averages over energy, so counts and shares are approximate.", "A shell's centre is the mean energy of the middle 80% of its filled states, over all its element's atoms, and its marks are the means around their 10% and 90% points. Its count includes its share of the bonds, so a formally empty shell has one too.", "Energies are from the valence-band top, and states are counted down to −17 eV. A shell may have gaps between its marks, so its centre is a mean and needn't be a level. Weight in a distant band can pull a mark far out, and the centre too.", "The shares of the highest filled and the lowest empty state are means over any states that are degenerate with them. Those within 0.3 eV can differ, since a flatter band nearby can outweigh that state.", "These states are calculated without spin–orbit coupling, which would split Br 4p and Se 4p.", "The remaining notes are on the crystal's structure and ground state.", "The gap in r²SCAN+rVV10 is typically 20 to 30% too narrow, by our tests."], "caution": "Some of these results are doubtful; see the notes after them.", "structure": {"cell": {"a": 14.298, "b": 3.799, "c": 6.752, "beta": 117.53}, "sites": [["Al", "2a", 0, 0, 0], ["Al", "2a", 0.3521, 0, 0.1012], ["Se", "2a", 0.544, 0, 0.2509], ["Se", "2a", 0.8072, 0, 0.8506], ["Br", "2a", 0.2935, 0, 0.3591], ["Cl", "2a", 0.0571, 0, 0.7634]], "relaxed_in": "r²SCAN+rVV10", "starting_structure": "a calculated one from the Open Quantum Materials Database"}, "values": {"filled_shells": {"Al 3p": {"electrons_per_atom": 1.6, "centre_eV": null, "lower_mark_eV": null, "upper_mark_eV": -1.4}, "Se 4p": {"electrons_per_atom": 4.5, "centre_eV": -1.9, "lower_mark_eV": -4.5, "upper_mark_eV": -0.5}, "Br 4p": {"electrons_per_atom": 5.4, "centre_eV": -1.54, "lower_mark_eV": -3.6, "upper_mark_eV": -0.4}, "Cl 3p": {"electrons_per_atom": 5.5, "centre_eV": -2.17, "lower_mark_eV": -4.1, "upper_mark_eV": -1.0}}, "shares_within_0.3_eV_of_the_valence_band_top_percent": {"Se 4p": 49, "Br 4p": 45, "Cl 3p": 3, "Al 3p": 1, "the rest": 2}, "shares_within_0.3_eV_of_the_conduction_band_bottom_percent": {"Al 3p": 35, "Se 4p": 7, "Br 4p": 1, "Cl 3p": 1, "the rest": 56}, "shares_of_the_highest_filled_state_percent": {"Se 4p": 72, "Br 4p": 21, "Cl 3p": 5, "the rest": 2}, "shares_of_the_lowest_empty_state_percent": {"Al 3p": 37, "Se 4p": 7, "the rest": 56}}, "ground_state": {"method": "r²SCAN+rVV10", "program": "our DFT code", "energy_above_hull_meV_per_atom": 9, "magnetic_order": "none"}, "notes_on_the_results": {"notes": ["Part of Al 3p lies far down, among the s bands, which pull its lower mark down to −13.6 eV, and can pull its centre too, which comes out at −5.70 eV, so neither is given as a value.", "The rest of the states lies in shells that aren't named, such as most elements' outer s, or in no orbital, as between the atoms. At the conduction-band bottom it is so large that the named shells are a poor description."]}, "run_times": {"this_property": ["Our DFT code, r²SCAN+rVV10 single point with density of states (6 atoms, 245 k-points, 2,250-point k-mesh for the density of states): 40 s on 16 vCPUs (Intel Xeon)."]}}